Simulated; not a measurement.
{"formula": "Sc4Ir7Ge6", "space_group": "Im-3m", "property": "Raman spectrum", "method": {"name": "harmonic modes at Γ, from force constants by perturbation theory in r²SCAN", "program": "The DFT code, with our own scripts for the modes and their symmetries", "known_error": "In our tests on 8 metals, half of 23 measured Raman lines were met within 2.1%, but three were 13 to 15% off."}, "notes": ["Only a few kinds of bond are examined in naming a mode's motion, so it may also stretch others.", "The lines' areas aren't calculated.", "The k-points can move a metal's low modes far: in our tests a denser mesh raised one by half in one metal, and made a large imaginary one real in another.", "The values leave out spin–orbit coupling."], "caution": "Some of these results are doubtful; see the notes after them.", "structure": {"cell": {"a": 8.147}, "sites": [["Sc", "8c", 0.25, 0.25, 0.25], ["Ir", "2a", 0, 0, 0], ["Ir", "12d", 0.25, 0, 0.5], ["Ge", "12e", 0.3131, 0, 0]], "relaxed_in": "r²SCAN", "starting_structure": "a calculated one from the Materials Project"}, "values": {"lines_allowed_by_symmetry": 5, "strongest_line_cm-1": null, "strongest_line_percent_of_area": null, "strongest_line_efficiency_1e-9_per_cm_per_sr": null, "total_efficiency_1e-9_per_cm_per_sr": null, "lines": [{"frequency_cm-1": 135, "symmetry": "T2g", "kinetic_energy_and_motion": "Ir 92%"}, {"frequency_cm-1": 157, "symmetry": "Eg", "kinetic_energy_and_motion": "Ir 73%, Ge 27%"}, {"frequency_cm-1": 213, "symmetry": "T2g", "kinetic_energy_and_motion": "Ge 92%; stretches Ir–Ge"}, {"frequency_cm-1": 264, "symmetry": "Eg", "kinetic_energy_and_motion": "Ge 73%, Ir 27%; stretches Ir–Ge"}, {"frequency_cm-1": 270, "symmetry": "A1g", "kinetic_energy_and_motion": "Ge 100%; stretches Ir–Ge"}], "optical_modes_by_where_symmetry_allows_them": {"Raman": "A1g + 2Eg + 2T2g", "infrared": "6T1u", "neither Raman nor infrared": "A2g + A2u + Eu + 2T1g + 3T2u"}}, "ground_state": {"method": "r²SCAN", "program": "dft", "energy_above_hull_meV_per_atom": 0, "magnetic_order": "none"}, "notes_on_the_results": {"notes": ["In r²SCAN the crystal has no gap, so any laser would be in resonance.", "A separate calculation of its harmonic spectrum, by frozen waves, found no imaginary mode at its own wavevectors."]}, "run_times": {"this_property": ["r²SCAN DFPT Γ-point phonons with their ground state (17 atoms, 7×7×7 k-mesh): 27 min on 16 vCPUs (AMD EPYC)."]}}